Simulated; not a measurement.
{"formula": "ZrTi2Au", "space_group": "Ama2", "property": "orbital make-up of the electronic states", "method": {"name": "r²SCAN, with Löwdin's projections of the states", "program": "our DFT code", "known_error": "In our tests on 61 crystals, our DFT code and VASP agreed within 0.05 eV on a centre and 1 point on a share nine times in ten, but another choice of orbitals often changes a share by 10 to 60% of itself, and typically moves a centre by 0.1 eV, or by 0.3 for an early metal's d and 0.7 for a metal's p."}, "notes": ["Our DFT code projects the states on free atoms' orbitals, made orthogonal by Löwdin's method, and our own script averages over energy, so counts and shares are approximate.", "A shell's centre is the mean energy of the middle 80% of its filled states, over all its element's atoms, and its marks are the means around their 10% and 90% points. Its count includes its share of the bonds, so a formally empty shell has one too.", "Energies are from the Fermi level, and states are counted down to −12 eV, or −17 for Zr 4d and Ti 3d. A shell may have gaps between its marks, so its centre is a mean and needn't be a level. Weight in a distant band can pull a mark far out, and the centre too.", "Densities of states are of both spins, and are converged to about 5%, except beside narrow peaks and in dips. Those at the Fermi level are averaged over about 0.1 eV, so beside a steep edge they take in its tail.", "The rest of the states lies in shells that aren't named, such as most elements' outer s, or in no orbital, as between the atoms. Most metals' empty p shells aren't projected on, so their neighbours' counts and shares take in part of that weight.", "These states are calculated without spin–orbit coupling, which would split Au 5d."], "caution": "The crystal's structure or ground state is in some doubt; see the notes after the results.", "structure": {"cell": {"a": 5.285, "b": 7.41, "c": 7.379}, "sites": [["Zr", "4b", 0.25, 0.1309, 0], ["Ti", "4a", 0, 0, 0.3826], ["Ti", "4b", 0.25, 0.3793, 0.2473], ["Au", "4b", 0.25, 0.2494, 0.6248]], "relaxed_in": "r²SCAN", "starting_structure": "a calculated one from the Open Quantum Materials Database"}, "values": {"filled_shells": {"Zr 4d": {"electrons_per_atom": 3.3, "centre_eV": -1.65, "lower_mark_eV": -5.2, "upper_mark_eV": -0.4}, "Ti 3d": {"electrons_per_atom": 2.9, "centre_eV": -1.13, "lower_mark_eV": -4.0, "upper_mark_eV": -0.3}, "Au 5d": {"electrons_per_atom": 9.4, "centre_eV": -5.4, "lower_mark_eV": -5.7, "upper_mark_eV": -4.8}}, "states_at_the_fermi_level_per_eV_per_atom": 0.7, "mean_states_per_eV_per_atom_in_ranges_from_the_fermi_level": {"−1.5 to 0 eV": 1.28, "−0.3 to 0 eV": 0.83, "0 to 0.3 eV": 0.69, "0 to 1.5 eV": 1.1}, "shares_at_the_fermi_level_percent": {"Ti 3d": 59, "Zr 4d": 26, "Au 5d": 3, "the rest": 12}, "states_at_the_fermi_level_per_eV_per_atom_of_its_element": {"Zr 4d": 0.72, "Ti 3d": 0.83, "Au 5d": 0.092}}, "ground_state": {"method": "r²SCAN", "program": "our DFT code", "energy_above_hull_meV_per_atom": 32, "magnetic_order": "antiferromagnetic"}, "notes_on_the_results": {"notes": ["Within 1.5 eV of the Fermi level the density of states, per eV and atom and averaged over about 0.1 eV, is highest (1.76) at −0.90 eV. It stays above half of that from −1.58 to −0.28 eV, which reaches beyond those 1.5 eV. Within 1.5 eV of the Fermi level it is lowest (0.62) at +0.10 eV.", "The remaining notes are on the crystal's structure and ground state.", "DFT often gives a metal weak moments that the real one lacks, so this one's may not be real."]}, "run_times": {"this_property": ["Our DFT code, r²SCAN single point with density of states (16 atoms, 175 k-points, 1,053-point k-mesh for the density of states, spin-polarised): 6.2 min on 16 vCPUs (AMD EPYC)."]}}